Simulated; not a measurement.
{"material": "amorphous Hf₀.₈Sr₀.₂O₁.₈ on GaN", "family": "amorphous insulators on GaN and silicon carbide", "design": {"channel": "GaN", "host": "Hf", "guest": "Sr", "share": 0.2, "nitrogen": 0}, "what": "one cell of amorphous Hf₀.₈Sr₀.₂O₁.₈", "formula": "Hf28Sr7O63", "method": "Quenched from the melt with the learned potential PET-MAD, which also gave the vibrations, and relaxed with its cell in r²SCAN (our DFT code). The gap with vibrations is from one snapshot, so its difference from the gap at rest is noisy. A gap is at Γ. It passes over one filled level for every 20 anions, and up to as many empty ones that are spread over fewer than ten atoms. The optical permittivity is from r²SCAN in VASP.", "check_against_measurements": {"summary": "Barriers for holes were compared with 18 photoemission values from three groups, mostly of simple oxides on GaN. A change of insulator within one group's values was 0.63 eV off, against 1.03 eV for predicting no change, but among the metal oxides alone it was hardly better than predicting no change. Barriers for electrons failed the same check (1.6 eV off, no better than no change), and oxynitrides, the interface's own dipole and the other properties are unchecked.", "properties": {"barrier for holes": {"bar": "missed, with an error in a change of 0.63 eV, where 0.5 was allowed and predicting no change gives 1.03", "least_change_taken_as_resolved": "0.65 eV"}}, "failed": {"barrier for electrons": "an error in a change of 1.63 eV, against a bar of 0.50 and 1.60 for predicting no change"}}, "known_limit": "Against 12 measured cases on GaN and SiC, ten of this method's conduction edges were within about 0.8 eV, as often high as low. MgO's was about 3 eV too low, and that of an oxide of Al and Ti 1.5 eV too high. So a change in the barrier for electrons between insulators was no better than predicting none.", "caveats": ["By our own rule, a cell is partly crystallised if its cations' strongest Bragg peak is over half a perfect crystal's. Glassy ones have 0.15 to 0.4 of it, and some lie between.", "The hybrid's gaps of these glasses can miss those of real films by about 2 eV either way. Silica's is 9.9 eV against a measured 8.9 (Afanas'ev and Stesmans, 2000), and MgO's barriers on GaN are 2.3 eV for holes and 0.1 for electrons, against a measured 1.2 and 2.8 (Supardan and colleagues, 2019)."], "quench_ps": 13.8, "partly_crystallised": false, "density_g_cm3": 7.803, "optical_permittivity_zz": 3.693, "gap_ev": {"r2scan": 4.758, "hse06": 5.792, "dielectric_dependent_pbe0": 6.733, "dielectric_dependent_pbe0_with_vibrations": 6.403}, "cations": {"Hf": {"anions_around": 6.0, "median_bond_angstrom": 2.074}, "Sr": {"anions_around": 6.571, "median_bond_angstrom": 2.591}}, "largest_force_left_ev_angstrom": 0.045, "structure_from_learned_potential": {"lattice_angstrom": [[11.218, 0.0, 0.0], [0.0, 11.218, 0.0], [0.0, 0.0, 11.218]], "sites_fractional": [["O", 0.8371, 0.847, 0.4701], ["Sr", 0.431, 0.8964, 0.4223], ["O", 0.9809, 0.7085, 0.3454], ["O", 0.9581, 0.7179, 0.8655], ["Hf", 0.2291, 0.4487, 0.4894], ["Sr", 0.374, 0.4521, 0.7517], ["O", 0.5556, 0.5213, 0.1244], ["Hf", 0.1558, 0.891, 0.5996], ["O", 0.8646, 0.9682, 0.2641], ["O", 0.2683, 0.7711, 0.5082], ["Hf", 0.8126, 0.1296, 0.2227], ["O", 0.3933, 0.4938, 0.5135], ["O", 0.3774, 0.7467, 0.0303], ["O", 0.8803, 0.5701, 0.6724], ["O", 0.0335, 0.1708, 0.873], ["Hf", 0.0529, 0.5937, 0.7475], ["Hf", 0.1723, 0.7419, 0.3666], ["Hf", 0.9354, 0.324, 0.4161], ["O", 0.335, 0.5522, 0.1668], ["Hf", 0.4014, 0.3926, 0.0938], ["O", 0.0002, 0.4306, 0.8019], ["O", 0.7641, 0.3585, 0.0842], ["Sr", 0.0934, 0.2129, 0.6668], ["Hf", 0.1922, 0.1517, 0.9553], ["O", 0.6373, 0.1517, 0.955], ["O", 0.8946, 0.2858, 0.5866], ["O", 0.4657, 0.1465, 0.4249], ["O", 0.4706, 0.9824, 0.9317], ["O", 0.7726, 0.9933, 0.7671], ["Sr", 0.9743, 0.3641, 0.0123], ["O", 0.1609, 0.5602, 0.3618], ["O", 0.3659, 0.1979, 0.0407], ["Hf", 0.1519, 0.233, 0.2655], ["O", 0.5193, 0.6227, 0.6763], ["O", 0.15, 0.7798, 0.0752], ["O", 0.9804, 0.1525, 0.3383], ["O", 0.7295, 0.4856, 0.8495], ["O", 0.8077, 0.2606, 0.8359], ["O", 0.0619, 0.5531, 0.1004], ["Sr", 0.7715, 0.7775, 0.2618], ["Hf", 0.8616, 0.0936, 0.904], ["Hf", 0.2178, 0.6046, 0.0374], ["Hf", 0.9829, 0.5466, 0.2624], ["O", 0.2949, 0.1734, 0.8078], ["O", 0.5165, 0.1808, 0.7055], ["O", 0.9266, 0.5015, 0.4418], ["Sr", 0.4519, 0.8187, 0.7781], ["O", 0.6052, 0.434, 0.3898], ["Hf", 0.9442, 0.9936, 0.4287], ["Hf", 0.6762, 0.336, 0.9394], ["O", 0.292, 0.2969, 0.594], ["O", 0.5375, 0.2987, 0.1819], ["O", 0.1792, 0.6533, 0.8656], ["O", 0.7613, 0.94, 0.9975], ["O", 0.6589, 0.7378, 0.8557], ["O", 0.1995, 0.982, 0.9931], ["O", 0.4981, 0.3488, 0.9193], ["Hf", 0.4669, 0.1595, 0.8839], ["Hf", 0.8134, 0.8305, 0.8568], ["O", 0.1194, 0.3069, 0.4415], ["O", 0.7991, 0.7777, 0.6816], ["O", 0.3143, 0.3172, 0.2474], ["Hf", 0.7306, 0.9334, 0.6022], ["O", 0.7823, 0.0683, 0.497], ["O", 0.7787, 0.2842, 0.3248], ["O", 0.6425, 0.0803, 0.2029], ["O", 0.2933, 0.0089, 0.5789], ["Hf", 0.4757, 0.6732, 0.1792], ["Sr", 0.6568, 0.2534, 0.5131], ["O", 0.1302, 0.2422, 0.0919], ["O", 0.1731, 0.5083, 0.6425], ["O", 0.0994, 0.9001, 0.4102], ["O", 0.2053, 0.8695, 0.7694], ["O", 0.7117, 0.6478, 0.5221], ["Hf", 0.892, 0.6772, 0.5196], ["O", 0.257, 0.0929, 0.2719], ["Hf", 0.3868, 0.1544, 0.5889], ["O", 0.4378, 0.9894, 0.1764], ["Hf", 0.1015, 0.8315, 0.9077], ["O", 0.309, 0.791, 0.2593], ["O", 0.5603, 0.9092, 0.5965], ["O", 0.8055, 0.5579, 0.2292], ["O", 0.285, 0.4516, 0.9641], ["O", 0.9659, 0.9444, 0.8929], ["Hf", 0.5528, 0.5673, 0.4888], ["Hf", 0.3042, 0.8887, 0.1063], ["Hf", 0.8386, 0.3961, 0.7156], ["Hf", 0.4291, 0.1609, 0.244], ["O", 0.0443, 0.7284, 0.6088], ["Hf", 0.6913, 0.6194, 0.7203], ["O", 0.521, 0.6834, 0.3528], ["O", 0.8842, 0.1524, 0.0679], ["O", 0.0259, 0.0163, 0.595], ["O", 0.6804, 0.4367, 0.6318], ["Hf", 0.5989, 0.9732, 0.0645], ["O", 0.0041, 0.3692, 0.2489], ["Hf", 0.6778, 0.4246, 0.2287], ["O", 0.5932, 0.8065, 0.1389]]}, "structure_after_r2scan": {"lattice_angstrom": [[11.385, -0.176, 0.161], [-0.176, 11.308, 0.014], [0.161, 0.014, 10.946]], "sites_fractional": [["O", 0.8392, 0.8431, 0.4637], ["Sr", 0.4373, 0.9018, 0.4212], ["O", 0.9799, 0.7119, 0.3328], ["O", 0.9572, 0.7172, 0.8722], ["Hf", 0.2265, 0.4629, 0.4821], ["Sr", 0.3721, 0.4526, 0.7448], ["O", 0.556, 0.5204, 0.1262], ["Hf", 0.1548, 0.8872, 0.5907], ["O", 0.8758, 0.9692, 0.2546], ["O", 0.2625, 0.7753, 0.4871], ["Hf", 0.816, 0.1301, 0.2334], ["O", 0.3886, 0.5118, 0.5057], ["O", 0.3833, 0.7358, 0.009], ["O", 0.8829, 0.5664, 0.6742], ["O", 0.0343, 0.1647, 0.8662], ["Hf", 0.051, 0.5973, 0.7487], ["Hf", 0.1762, 0.7512, 0.3363], ["Hf", 0.93, 0.3312, 0.4174], ["O", 0.337, 0.5546, 0.1663], ["Hf", 0.4028, 0.3971, 0.0925], ["O", 0.0033, 0.4322, 0.8059], ["O", 0.7587, 0.3481, 0.0915], ["Sr", 0.0915, 0.2094, 0.6543], ["Hf", 0.1878, 0.1456, 0.9542], ["O", 0.6195, 0.1472, 0.9614], ["O", 0.898, 0.2815, 0.5912], ["O", 0.464, 0.1515, 0.4342], ["O", 0.4533, 0.9762, 0.9458], ["O", 0.7845, 0.9875, 0.7652], ["Sr", 0.9714, 0.3591, 0.0151], ["O", 0.157, 0.5718, 0.3538], ["O", 0.3505, 0.2033, 0.0349], ["Hf", 0.1445, 0.2428, 0.2687], ["O", 0.5273, 0.6108, 0.6812], ["O", 0.1675, 0.778, 0.0921], ["O", 0.9783, 0.1584, 0.3435], ["O", 0.739, 0.4795, 0.8623], ["O", 0.8066, 0.2538, 0.8438], ["O", 0.0654, 0.5528, 0.0919], ["Sr", 0.7677, 0.7853, 0.25], ["Hf", 0.8696, 0.0872, 0.9033], ["Hf", 0.2252, 0.604, 0.0326], ["Hf", 0.9782, 0.5518, 0.2545], ["O", 0.2924, 0.1662, 0.7981], ["O", 0.5123, 0.1774, 0.7055], ["O", 0.9237, 0.5057, 0.4391], ["Sr", 0.4731, 0.8012, 0.7934], ["O", 0.6014, 0.4318, 0.399], ["Hf", 0.9512, 0.9897, 0.4208], ["Hf", 0.6744, 0.3299, 0.9438], ["O", 0.2914, 0.3048, 0.5857], ["O", 0.5295, 0.2978, 0.183], ["O", 0.176, 0.6592, 0.866], ["O", 0.752, 0.9398, 0.9957], ["O", 0.6668, 0.7238, 0.8651], ["O", 0.2013, 0.9794, 0.0], ["O", 0.499, 0.3442, 0.9163], ["Hf", 0.458, 0.16, 0.8869], ["Hf", 0.8157, 0.8256, 0.8595], ["O", 0.1127, 0.322, 0.4429], ["O", 0.8021, 0.7722, 0.6822], ["O", 0.3063, 0.3282, 0.2452], ["Hf", 0.7369, 0.9264, 0.5992], ["O", 0.7845, 0.0622, 0.4892], ["O", 0.7765, 0.288, 0.3318], ["O", 0.6534, 0.07, 0.2202], ["O", 0.2925, 0.0066, 0.5748], ["Hf", 0.4757, 0.6757, 0.176], ["Sr", 0.6548, 0.2448, 0.5225], ["O", 0.1211, 0.2347, 0.0913], ["O", 0.1727, 0.5171, 0.6406], ["O", 0.1006, 0.8998, 0.3953], ["O", 0.1845, 0.8738, 0.7692], ["O", 0.717, 0.636, 0.5255], ["Hf", 0.8945, 0.6768, 0.5162], ["O", 0.2459, 0.1111, 0.3006], ["Hf", 0.3744, 0.1583, 0.5995], ["O", 0.4316, 0.0099, 0.1832], ["Hf", 0.099, 0.8296, 0.9203], ["O", 0.3364, 0.794, 0.2467], ["O", 0.5696, 0.8945, 0.5984], ["O", 0.8027, 0.5584, 0.224], ["O", 0.2923, 0.4548, 0.9589], ["O", 0.965, 0.938, 0.9141], ["Hf", 0.5536, 0.5733, 0.4862], ["Hf", 0.3298, 0.8905, 0.084], ["Hf", 0.8454, 0.3912, 0.7229], ["Hf", 0.4115, 0.1716, 0.2598], ["O", 0.0424, 0.7278, 0.6064], ["Hf", 0.6982, 0.6054, 0.7245], ["O", 0.5374, 0.6877, 0.3476], ["O", 0.8762, 0.1526, 0.0683], ["O", 0.0278, 0.0105, 0.5893], ["O", 0.6891, 0.4228, 0.6469], ["Hf", 0.5993, 0.9902, 0.0709], ["O", 0.0009, 0.3738, 0.2458], ["Hf", 0.6734, 0.4256, 0.2315], ["O", 0.5775, 0.8201, 0.134]]}, "run_times": ["r²SCAN and HSE06 on the channel's crystal in our DFT code (4 atoms): 11 s on 16 vCPUs (Intel Xeon).", "melt, quench and vibrations of the glass with PET-MAD, 6 runs (98 atoms): 1,876 to 2,606 s each on 4 vCPUs (AMD EPYC).", "r²SCAN relaxation of the glass in our DFT code, 6 runs (98 atoms): 123 to 429 s each on 16 vCPUs (AMD EPYC, Intel Xeon).", "levels of the glass in our DFT code, once with HSE06 and twice with dielectric-dependent PBE0, 6 runs (98 atoms): 647 to 1,351 s each on 16 vCPUs (AMD EPYC, Intel Xeon).", "melt and quench of the insulator on the channel with PET-MAD, 10 runs (275 atoms): 570 to 1,622 s each on 16 vCPUs (AMD EPYC, Intel Xeon).", "r²SCAN relaxation of the stack in our DFT code, 10 runs (365 atoms): 509 to 1,015 s each on 16 vCPUs (AMD EPYC, Intel Xeon)."]}